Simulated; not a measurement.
{"formula": "Tl3NiMn2Cl9", "space_group": "P-3m1", "property": "electric field gradients and quadrupole couplings", "method": {"name": "r²SCAN+U (U = 2.4 eV on Ni and 1.7 eV on Mn)", "program": "our DFT code", "known_error": "In our tests on 74 crystals, none a known magnet or with a U, 83 quadrupole couplings lay typically 10% from the measured ones, but small ones can be far off, and in four salts with nearly degenerate d orbitals Fe's Mössbauer splittings were mostly 1.6 to 3 times too large."}, "notes": ["The gradients are for atoms at rest. Vzz is the tensor's principal value of largest size. A coupling is the size of eQVzz/h, for the isotope's tabulated quadrupole moment Q (Stone, IAEA, INDC(NDS)-0833, 2021). A site's number counts its element's sites in the structure's order.", "Spin–orbit coupling is left out, which can move the gradients at and beside Tl. In our tests it moved some heavy elements' by next to nothing, and Bi's in Bi₂Se₃ by over half.", "The gradient at Ni is less sure than the known error says. In our repeats of gradients over 0.3 × 10²¹ V/m² that passed our other checks, our DFT code's and VASP's sizes differed by over a quarter at 17 of 48 sites of Ni and 12 of 44 of Ir, against 4% of all others.", "We haven't compared a gradient at Tl1 and Tl2 with measurement, so the known error doesn't cover it.", "The gradients are those of the magnetic state, whose order, uneven filling of the orbitals or slight distortion can give a site a gradient or an asymmetry that the structure's symmetry forbids. Where it makes a site's atoms differ, the largest is given. An NQR line leaves out the hyperfine field of that order, which would split it.", "The remaining notes are on the crystal's structure and ground state.", "In our tests on five chlorides and bromides, the gap in r²SCAN with a U was up to 1.5 eV too narrow.", "r²SCAN+U can choose the wrong magnetic order, or give one to a crystal that really has none."], "values": {"sites": {"Tl1": {"Vzz_1e21_V_per_m2": -0.109, "asymmetry": 0.0}, "Tl2": {"Vzz_1e21_V_per_m2": 0.088, "asymmetry": 0.0}, "Ni": {"Vzz_1e21_V_per_m2": -0.009, "asymmetry": 0.0, "isotope": "61Ni", "quadrupole_coupling_size_MHz": 0.034, "highest_NQR_line_MHz": 0.017}, "Mn": {"Vzz_1e21_V_per_m2": -0.064, "asymmetry": 0.0, "isotope": "55Mn", "quadrupole_coupling_size_MHz": 0.513, "highest_NQR_line_MHz": 0.154}, "Cl1": {"Vzz_1e21_V_per_m2": 9.26, "asymmetry": 0.04, "Vzz_axis": "towards a neighbouring Mn", "isotope": "35Cl", "quadrupole_coupling_size_MHz": 18.3, "highest_NQR_line_MHz": 9.15}, "Cl2": {"Vzz_1e21_V_per_m2": 11.8, "asymmetry": 0.01, "Vzz_axis": "along its bonds to Mn and Ni", "isotope": "35Cl", "quadrupole_coupling_size_MHz": 23.3, "highest_NQR_line_MHz": 11.6}}}, "structure": {"cell": {"a": 7.014, "c": 8.596}, "sites": [["Tl", "1a", 0, 0, 0], ["Tl", "2d", "1/3", "2/3", 0.3371], ["Ni", "1b", 0, 0, 0.5], ["Mn", "2d", "1/3", "2/3", 0.8285], ["Cl", "3e", 0.5, 0, 0], ["Cl", "6i", 0.163, 0.837, 0.6619]], "relaxed_in": "r²SCAN+U (U = 2.4 eV on Ni and 1.7 eV on Mn)", "starting_structure": "a calculated one from the Alexandria database"}, "ground_state": {"method": "r²SCAN+U", "program": "our DFT code", "energy_above_hull_meV_per_atom": 20, "magnetic_order": "antiferromagnetic"}, "notes_on_the_results": {"notes": ["By Löwdin's projections, Cl1's p orbital along the axis of Vzz holds 1.81 electrons, and the two across it 1.89 each on average; Cl2's p orbital along the axis of Vzz holds 1.78 electrons, and the two across it 1.90 each on average. These counts move charge from anions to cations, so they compare only between sites with like neighbours, and to about 0.03 electron. In our tests an imbalance of under 0.2 electron followed the gradient poorly."]}, "run_times": {"this_property": ["Our DFT code, r²SCAN+U single point with electric field gradients (30 atoms, 81 k-points, spin-polarised): 54 s on 16 vCPUs (Intel Xeon).", "Our DFT code, r²SCAN+U single point (30 atoms, 81 k-points, spin-polarised): 56 s on 16 vCPUs (Intel Xeon).", "Together these used 29 vCPU-minutes."]}}